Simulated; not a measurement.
{"formula": "Hf8Sb2As", "space_group": "C2/m", "property": "relaxed structure and formation energy", "method": {"name": "r²SCAN", "program": "dft", "known_error": "On compounds other than oxides and halides in our tests, it missed measured formation enthalpies by 0.06 eV per atom and volumes by 1.6% on average. Its competing phases and elements may have used any of our builds. Put on one zero, their energies agreed within 0.13 meV per atom in nine of ten, but about one magnetic run in fifty ended in another state."}, "notes": ["A learned potential took the relaxation's first steps, and DFT finished it. No distortion of lower symmetry was looked for, except any that an order of spins or orbitals brings, so the crystal may be unstable against one.", "The values with spin–orbit coupling rest on a further run, with no atom moved. All the others leave it out.", "The hull is built from a list of measured and predicted phases of these elements, in the same method. Most of those were relaxed by a learned potential and then loosely by DFT, which in a few left the potential's cell as it was.", "In our tests the cohesive energies of 22 transition metals missed by 0.4 eV per atom on average, and a compound carries its elements' errors in proportion.", "The states at the Fermi level are averaged over about 0.1 eV.", "A label such as Hf1 counts that element's sites, in the structure's order.", "Our list of phases has no other structure of this formula, so none was compared."], "structure": {"cell": {"a": 16.542, "b": 3.751, "c": 7.784, "beta": 92.79}, "sites": [["Hf", "4i", 0.0882, 0, 0.5177], ["Hf", "4i", 0.164, 0, 0.0425], ["Hf", "4i", 0.2952, 0, 0.6435], ["Hf", "4i", 0.4794, 0, 0.7604], ["Sb", "4i", 0.3269, 0, 0.2452], ["As", "2a", 0, 0, 0]], "relaxed_in": "r²SCAN", "before_relaxation": {"source": "a calculated one from the Alexandria database", "space_group": "C2/m", "cell": {"a": 16.585, "b": 3.767, "c": 7.789, "beta": 92.33}, "sites": [["Hf", "4i", 0.0881, 0, 0.5189], ["Hf", "4i", 0.1641, 0, 0.0459], ["Hf", "4i", 0.2954, 0, 0.6426], ["Hf", "4i", 0.4782, 0, 0.7592], ["Sb", "4i", 0.3275, 0, 0.2429], ["As", "2a", 0, 0, 0]]}}, "values": {"formation_energy_eV_per_atom": -0.487, "energy_above_hull_meV_per_atom": 79, "cohesive_energy_eV_per_atom": 5.84, "band_gap_eV": 0.0, "states_at_fermi_level_per_eV_per_atom": 0.63, "unenhanced_sommerfeld_coefficient_mJ_per_K2_per_mol_of_atoms": 1.48, "density_g_per_cm3": 12.02, "volume_Å3_per_atom": 21.93, "magnetic_order": "none", "formation_energy_with_spin_orbit_eV_per_atom": -0.487, "band_gap_with_spin_orbit_eV": 0.0, "states_at_fermi_level_with_spin_orbit_per_eV_per_atom": 0.63, "dimensions_of_bonding": 3, "is_polar": false, "nearest_neighbours_Å": {"Hf–As": 2.66, "Hf–Hf": 2.92, "Hf–Sb": 2.92}, "neighbours": {"Hf1": "10 Hf at 2.92 to 3.75 Å and 2 Sb at 2.94 Å", "Hf2": "1 As at 2.72 Å, 3 Sb (2 at 2.93 and 1 at 3.06 Å) and 8 Hf at 3.13 to 3.75 Å", "Hf3": "3 Sb (2 at 2.92 and 1 at 3.17 Å) and 10 Hf at 3.01 to 3.75 Å", "Hf4": "2 As at 2.66 Å (90° apart), 10 Hf at 3.04 to 3.76 Å and 1 Sb at 3.21 Å", "Sb": "9 Hf at 2.92 to 3.21 Å", "As": "6 Hf (4 at 2.66 and 2 at 2.72 Å) [AsHf₆ octahedron, angles 80 to 100°]"}, "shortest_distances_of_other_pairs_Å": {"Sb–Sb": 3.75}, "lowest_mixture_of_other_formulas": [{"formula": "Hf3Sb", "space_group": "I-4", "share_of_atoms": 0.727, "formation_energy_eV_per_atom": -0.439, "structure_is_from": "the Materials Project"}, {"formula": "Hf2As", "space_group": "Pnnm", "share_of_atoms": 0.273, "formation_energy_eV_per_atom": -0.904, "structure_is_from": "the Materials Project"}], "energy_above_that_mixture_meV_per_atom": 79}, "notes_on_the_results": {"notes": ["The formation energy is relative to hcp Hf, rhombohedral Sb and black As (not its usual form).", "No lower state came from starting with parallel spins."]}, "run_times": {"relaxation_and_ground_state": ["The learned potential PET-MAD, first guess at the structure, which DFT may not use (11 atoms): 14 s on 4 vCPUs (AMD EPYC).", "r²SCAN single point, 2 runs (11 atoms): 28 s (150 k-points, light settings) and 35 s (40 k-points, spin-polarised) on 4 vCPUs (Intel Xeon).", "r²SCAN single point, 3 runs (11 atoms): from 18 s to 23 s (both of those: 150 k-points, spin-polarised, light settings) on 16 vCPUs (Intel Xeon), summing to 62 s.", "r²SCAN relaxation (11 atoms, 160 k-points, 7 steps): 37 s on 16 vCPUs (Intel Xeon).", "r²SCAN single point with band energies (11 atoms, 192 k-points, bands at 282 k-points): 57 s on 16 vCPUs (Intel Xeon).", "r²SCAN single point with density of states (11 atoms, 80 k-points, 640-point k-mesh for the density of states): 25 s on 16 vCPUs (Intel Xeon).", "r²SCAN+SOC single point with density of states (11 atoms, 80 k-points, 640-point k-mesh for the density of states): 70 s on 16 vCPUs (Intel Xeon).", "Together these used 72 vCPU-minutes."]}}